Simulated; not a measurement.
{"formula": "PdAu2Ga8", "space_group": "C2/m", "property": "plasma frequency and Fermi velocity", "method": {"name": "r²SCAN", "program": "The DFT code and BoltzTraP2 26.3.1", "known_error": "In our tests on 28 metals, its plasma frequencies missed the measured ones by 13% in the median and were mostly too high, most of all in the magnets Fe and FeSn, at 1.7 and 2.6 times the measured."}, "notes": ["BoltzTraP2 interpolated the bands from 2214 irreducible k-points. The sums over the Fermi surface are at 300 K, without spin–orbit coupling. The plasma frequency is Drude's, unscreened. All electrons are taken to have one mean free path λ, which isn't calculated. Correlations that make electrons heavier are left out."], "structure": {"cell": {"a": 19.138, "b": 3.887, "c": 5.408, "beta": 104.1}, "sites": [["Pd", "2a", 0, 0, 0], ["Au", "4i", 0.3271, 0, 0.3224], ["Ga", "4i", 0.0981, 0, 0.4089], ["Ga", "4i", 0.1378, 0, 0.9709], ["Ga", "4i", 0.2774, 0, 0.7397], ["Ga", "4i", 0.4708, 0, 0.2648]], "relaxed_in": "r²SCAN", "starting_structure": "a calculated one from the Alexandria database"}, "values": {"plasma_frequency_eV": 6.67, "rms_fermi_velocity_1e5_m_per_s": 9.82, "resistivity_times_mean_free_path_1e-16_ohm_m2": 11.5, "lowest_plasma_frequency_eV": 5.98, "highest_plasma_frequency_eV": 7.05, "resistivity_times_mean_free_path_along_best_axis_1e-16_ohm_m2": 10.5, "resistivity_times_mean_free_path_along_worst_axis_1e-16_ohm_m2": 13.7}, "ground_state": {"method": "r²SCAN", "program": "dft", "energy_above_hull_meV_per_atom": 93, "magnetic_order": "none"}, "notes_on_the_results": {"notes": ["The plasma frequency is 7.05 eV along b, 6.92 at 26° from [101] and 5.98 at 28° from c, with a root mean square of 6.67. On their own k-mesh, these sums have 0.31 states per eV and atom at the Fermi level.", "The resistivity times λ is 10.5 × 10⁻¹⁶ Ω m² along b, 10.7 at 26° from [101] and 13.7 at 29° from c, with a harmonic mean of 11.5."]}, "run_times": {"this_property": ["r²SCAN single point with band energies, 8 runs (11 atoms, 225 k-points): from 21 s (bands at 112 k-points) to 43 s (bands at 320 k-points) on 16 vCPUs, summing to 4.3 min.", "BoltzTraP2, band interpolation and Boltzmann transport, 4 runs (11 atoms): from 12 s (8 bands, 112 irreducible k-points) to 31 s (8 bands, 2,214 irreducible k-points) on 4 vCPUs (Intel Xeon), summing to 75 s.", "Together these used 74 vCPU-minutes."]}}